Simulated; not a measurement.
{"formula": "Sc", "space_group": "P6_3/mmc", "property": "the elastic constants, and the bulk, shear and Young's moduli, in a hybrid", "method": {"name": "small strains in a hybrid, starting from the crystal as relaxed in r²SCAN0", "program": "dft", "run_in": "r²SCAN0", "in_general": "The crystal is strained slightly along each independent direction, in the hybrid that relaxed it and its own magnetic order. Each cell's atoms are relaxed on a coarse k-mesh, and r²SCAN's change of stress on a fine one corrects for that, except in a magnetic or correlated insulator, or where a strain nearly closes r²SCAN's gap. The moduli are Hill's means at 0 K. The DFT code relaxes the crystal and each strained cell's atoms, and gives the stresses. Our own scripts combine them and fit the constants."}, "caution": "Some of these results are doubtful; see the notes after them.", "structure": {"cell": {"a": 3.29, "c": 5.355}, "sites": [["Sc", "2c", "1/3", "2/3", 0.25]], "relaxed_in": "r²SCAN0", "starting_structure": "a measured one from the Crystallography Open Database"}, "values": {"bulk_modulus_in_GPa": 62, "shear_modulus_in_GPa": 46, "Young's_modulus_in_GPa": 111}, "notes_on_the_results": {"notes": ["The DFT code strained the relaxed crystal in r²SCAN0. Its largest moment is 0.50 μB. Its stresses are corrected for a coarse k-mesh by runs of r²SCAN. r²SCAN has next to no gap there, so that correction is rough. With unscreened exchange a metal's shear constants may be further off. HSE06 is poor for d metals. In a magnetic alloy or element, r²SCAN0 has several states of the d orbitals, and one of lower symmetry may lie below this one. In our tests in HSE06 one did in four of eight such metals, by 0.04 to 0.21 eV per atom.", "Elastic constants in GPa (atoms relaxed under strains of about 2%, x along a and y in the plane of a and b): C₁₁ = 125, C₁₂ = 44.0, C₁₃ = 16.6, C₃₃ = 151, C₄₄ = 42.7.", "A polycrystal, by Hill's mean: bulk modulus 61.8 GPa, shear modulus 46.0 GPa, Young's modulus 111 GPa, Poisson's ratio 0.20.", "With 1,764 k-points on the coarse mesh in place of 1,152, the bulk and shear moduli are 61.9 and 45.7 GPa, and single strains' stiffnesses move by up to 2%.", "Held at the hybrid's lattice and not its own, and with its atoms relaxed, r²SCAN gives a bulk modulus of 56.1 GPa and a shear modulus of 37.0 GPa."], "on_the_method": {"caveats": ["The DFT code strained the relaxed crystal in r²SCAN0. Its largest moment is 0.50 μB. Its stresses are corrected for a coarse k-mesh by runs of r²SCAN.", "With 1,764 k-points on the coarse mesh in place of 1,152, the bulk and shear moduli are 61.9 and 45.7 GPa, and single strains' stiffnesses move by up to 2%.", "r²SCAN has next to no gap there, so that correction is rough. With unscreened exchange a metal's shear constants may be further off. HSE06 is poor for d metals. In a magnetic alloy or element, r²SCAN0 has several states of the d orbitals, and one of lower symmetry may lie below this one. In our tests in HSE06 one did in four of eight such metals, by 0.04 to 0.21 eV per atom."]}}, "run_times": {"this_calculation": ["r²SCAN relaxation in a fixed cell for the elastic constants, 5 runs (2 atoms, 9,375 k-points, spin-polarised): from 9 s (1 step) to 2.0 min (3 steps) on 16 vCPUs, summing to 3.8 min.", "r²SCAN0 relaxation in a fixed cell for the elastic constants, 5 runs (2 atoms, 1,152 k-points, spin-polarised): from 96 s (1 step) to 8.7 min (3 steps) on 16 vCPUs, summing to 21 min.", "r²SCAN single point for the elastic constants, 12 runs (2 atoms, spin-polarised): from 9 s to 42 s (both of those: 1,764 k-points) on 4 vCPUs (Intel Xeon), summing to 5.1 min.", "r²SCAN single point for the elastic constants, 2 runs (2 atoms, 9,375 k-points, spin-polarised): 23 to 30 s each on 16 vCPUs (AMD EPYC).", "r²SCAN0 single point for the elastic constants, 4 runs (2 atoms, 1,764 k-points, spin-polarised): 76 s to 7.2 min each on 16 vCPUs, summing to 16 min.", "Together these used 11 vCPU-hours."]}}